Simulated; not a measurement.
{"formula": "Li3CrU2S6", "space_group": "P-1", "property": "magnetic ground state among collinear orders", "method": {"name": "r²SCAN", "program": "dft", "known_error": "On compounds of Ce, Yb and the actinides in our tests, it told rightly whether a magnet has a net moment or is an antiferromagnet in 29 of 41, and gave moments to 30 of 43 that have no magnetic order. Its competing phases and elements may have used any of our builds. Put on one zero, their energies agreed within 0.13 meV per atom in nine of ten, but about one magnetic run in fifty ended in another state."}, "notes": ["The moments are spins alone, and a site's is that within a sphere whose radius is about 0.4 of its atom's shortest bond.", "A label such as S3 counts that element's sites, in the structure's order.", "The values with spin–orbit coupling rest on a further run, with no atom moved and the spins started along c. All the others leave it out. A small change in an actinide's spin doesn't show that the coupling matters little.", "A partly filled 5f shell has several states in r²SCAN, and a calculation can end in one that is up to 0.1 eV per atom above the lowest, with another gap and another ranking of the magnetic orders. An order of the 5f electrons can distort a crystal far more here than it really does: in our tests it strained a cubic one by 3.5%.", "The moments on uranium are the spins alone, without the orbital moment, which opposes the spin and is usually as large or larger. The real moments on uranium, and their order, may be quite different, or they may vanish.", "r²SCAN puts the filled 5f levels of uranium too high and the empty ones too low, so the real gap may be much wider than r²SCAN's.", "The ground state's two gaps alone don't show whether spin–orbit coupling has inverted the bands."], "caution": "Some of these results are doubtful; see the notes after them.", "structure": {"cell": {"a": 6.527, "b": 6.659, "c": 6.664, "alpha": 61.08, "beta": 80.38, "gamma": 70.92}, "sites": [["Li", "1a", 0, 0, 0], ["Li", "2i", 0.0111, 0.3289, 0.3163], ["Cr", "1e", 0.5, 0.5, 0], ["U", "2i", 0.4982, 0.8332, 0.3366], ["S", "2i", 0.2367, 0.9269, 0.6624], ["S", "2i", 0.2601, 0.5794, 0.3058], ["S", "2i", 0.2614, 0.2691, 0.9967]], "relaxed_in": "r²SCAN", "starting_structure": "a calculated one from the Alexandria database"}, "values": {"magnetic_order": "ferromagnetic", "kind_of_order_is_decided_in_this_method": false, "net_moment_μB_per_formula_unit": 9.0, "magnetisation_T": 0.44, "site_moments_μB": {"Cr": 3.45, "U": 2.26, "S3": -0.05, "S1": -0.03, "S2": -0.05}, "with_spin_orbit": {"sizes_of_spin_moments_μB": {"Cr": 3.46, "U": 2.13}, "net_spin_moment_μB_per_formula_unit": 8.78}, "without_it_on_the_same_k_points": {"sizes_of_spin_moments_μB": {"Cr": 3.45, "U": 2.26}, "net_spin_moment_μB_per_formula_unit": 9.0}, "list_of_orders_from_another_structure_or_filling": [{"order": "spins opposed in 1/4 of the U–U pairs at 3.83 Å, 1/3 of the Cr–U pairs at 3.85 Å and none of the Cr–Cr pairs at 6.53 Å", "energy_meV_per_magnetic_atom": -11.1}, {"order": "spins opposed in half of the U–U pairs at 3.83 Å, 2/3 of the Cr–U pairs at 3.85 Å and none of the Cr–Cr pairs at 6.53 Å", "energy_meV_per_magnetic_atom": -2.0}, {"order": "spins opposed in half of the U–U pairs at 3.83 Å, 2/3 of the Cr–U pairs at 3.85 Å and all of the Cr–Cr pairs at 6.53 Å", "energy_meV_per_magnetic_atom": -1.5}, {"order": "parallel spins", "energy_meV_per_magnetic_atom": 0}, {"order": "Cr opposed to U (spins opposed in none of the U–U pairs at 3.83 Å, all of the Cr–U pairs at 3.85 Å and none of the Cr–Cr pairs at 6.53 Å)", "energy_meV_per_magnetic_atom": 11.0}, {"order": "spins opposed in all of the U–U pairs at 3.83 Å, 2/3 of the Cr–U pairs at 3.85 Å and none of the Cr–Cr pairs at 6.53 Å", "energy_meV_per_magnetic_atom": 15.8}]}, "ground_state": {"method": "r²SCAN", "program": "dft", "energy_above_hull_meV_per_atom": 60}, "notes_on_the_results": {"notes": ["By their coarse meshes of k-points, the list's energies can be several meV off.", "The runs in the list of orders had another structure, spin state or filling of the orbitals than the ground state, so their energies don't measure the coupling of its spins.", "The crystal's relaxation began in space group C2/m with 12 atoms in the primitive cell, and didn't keep that symmetry.", "The magnetic order is undecided, since an order that lay near or below parallel spins in rougher runs has no final run on this structure. The values are for the lowest that has one.", "This is the lowest state found from 14 collinear starts. The list's distances and energies, per Cr or U atom, are from rougher runs with fewer k-points, on the structure to which parallel spins first relaxed. With the two compared states relaxed and with the full k-points, the best other state, with Cr opposed to U, lies 14.9 meV per Cr or U atom higher. The list leaves out further states, from +2.4 up.", "Parallel spins gain 22 meV per Cr or U atom by a distortion that changes the crystal's symmetry, to which an opposed order led. Much of that gain may come from another filling of the f orbitals, and not from the atoms' moves.", "Another order, which lay 2.0 meV per Cr or U atom below parallel spins in the rougher runs, has no final run on this state's structure. So their lead may be smaller."]}}